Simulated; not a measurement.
{"what": "The least recoil energy that knocks HfCl off a surface, as in sputtering and in the ion step of plasma atomic layer etching", "surface": "bare monoclinic HfO₂(-111), then modified (O replaced by 2 Cl: 1 in the cell, or 0.8 per nm²)", "kick": "It's given to the group HfCl, led by its Hf, with ligands that it shared with its neighbours, along the outward normal. All its atoms get the same velocity, whereas a real collision usually hits one. Of a recoil of the Hf alone, only 83% would be the motion of the group as a whole, so its threshold could be quite different.", "series": "Other records change the material, its ending, the modifier, its coverage, the kicked atoms or the angle.", "method": "Born–Oppenheimer molecular dynamics in plane-wave PAW DFT, with r²SCAN in VASP, a cutoff of 400 eV and no dipole correction. It has Γ alone, Gaussian smearing of 0.08 eV, whose free energy it follows, and the PAW files Cl, Hf_pv and O.", "search": "The kicked atoms are given one common velocity, and the rest start still, at 0 K. Velocity Verlet moves them on VASP's forces, with no thermostat and a time step that keeps each move under about 0.1 Å. As bonds stretch, the electrons are solved again from spin-polarised starts, and a lower state is taken. A trial near the threshold then goes back to about where that state became the lower. The energy that it still gains is added to the outward motion of the kicked atoms and their ligands. A trial ends once the leading atom has turned back, or has come clear, with whatever it carries, by 2.5 Å more than the covalent radii's sum and at least 4 Å, or by 0.8 Å less once it's over the whole slab and pulled by under 0.2 eV/Å. One that does neither in 1.6 ps or 700 steps, or that nears the slab's next image, counts as not leaving. One that is clear counts as leaving if it has energy to spare. That is its kinetic energy along the normal, less the binding that remains and the numerical drift of the total energy, of which a hot molecule, or one with atoms that weren't kicked, is charged only its rise's share. The binding comes from the slab and the fragment calculated apart, each neutral and as it stands. Kicks are tried until one that takes it off and one that doesn't lie within 6%. That assumes that a stronger kick never does less, which can fail where the atom runs into others or can take them with it. Where that seemed likely, a weaker kick was tried too.", "limits": "This is one site and one direction, and counts only the first flight. What leaves is taken to be neutral, and the electrons stay in their lowest state that was found. Their total spin is free to change, which a real flight may be too quick for, and would then cost more. There are no vibrations, which would spread the threshold, and no spin–orbit coupling, which would lower it for a heavy open-shell atom. It isn't the ion energy at which sputtering begins, since an ion passes on only part of its energy, and that has to be turned outwards.", "check_against_measurements": "Three thresholds in r²SCAN were checked against electron-beam damage. A threshold's largest part is the energy to free an atom, which was checked by 24 elements' cohesive energies, without zero-point or spin–orbit terms. In r²SCAN those are a mean of 0.36 eV (6%) off, and the differences between elements 0.51 eV (25%), of which 94% have the right sign. The three thresholds meet the marks that were set beforehand, and those differences miss theirs, of 20%. Neither check has a surface of this sort, so it's unchecked.", "slab": "Hf₃₆Cl₂O₇₁, over 131 Å². The slab was cut from the bulk crystal, with 3 trilayers, of which the lowest is held. Its back is bare and relaxed. The modified layer is the lowest, in r²SCAN+rVV10 in our DFT code, of those that learned potentials proposed after 5,985 trial structures. A plasma leaves a layer that is less ordered, and often thicker. Its lattice is r²SCAN+rVV10's, from our DFT code. Its free atoms were relaxed in r²SCAN in VASP, to a largest force of 0.03 eV/Å.", "threshold_in_r²SCAN": {"eV": 18.6, "between_eV": [18.58, 19.6], "found": "where the spare energy vanishes, by interpolation", "the_Hf_leaves_just_above_it_as": "HfCl₂O"}, "the_kicked_atoms": {"about": "In r²SCAN, before the kick. Bonds are judged by distance, up to 1.25 times the covalent radii's sum, but none is counted between a compound's cations, and only one for an H on a non-metal. Bader's charges scatter by about 0.1 e between like atoms.", "kicked_mass_Da": 213.9, "depth_of_the_Hf_under_the_highest_atom_Å": 1.77, "bonds_to_the_rest_Å": {"Hf–O": [2.03, 2.07, 2.14, 2.16, 2.18], "Hf–Cl": [2.96], "Cl–Hf": [2.67]}, "bonds_within_the_group_Å": {"Hf–Cl": [2.56]}, "in_the_way": "Going straight, a kicked Hf would pass 2.37 Å from Cl 108. They're 2.96 Å apart at rest, and their covalent radii sum to 2.77. That atom is carried off too.", "Bader_charges_e": {"the_kicked_Hf": 2.61, "the_whole_group": 1.92, "mean_of_the_atoms_that_hold_it": {"Cl": -0.7, "Hf": 2.59, "O": -1.3}}, "the_slab's_gap_on_these_k_points_eV": 4.55}, "frozen_removal_energy": {"about": "The energy to take the kicked atoms far away with every atom frozen, theirs and the slab's, as single points on the r²SCAN structure. The slab and the free atoms are each neutral, and each the lowest that a few starting spins led to. The other methods start from r²SCAN's electronic states, and only rVV10 has long-range dispersion. Nothing relaxes, so it's more than a desorption energy.", "eV": {"r²SCAN": 21.43, "r²SCAN+rVV10": 21.9, "PBEsol": 21.07, "RPBE": 18.68, "HSE06": 21.5}, "the_methods": "agree that it costs energy", "spread_eV": 3.22, "spread_%_of_r²SCAN's": 15.0, "moments_in_r²SCAN_μB": {"free HfCl": 1, "the slab that is left": 3.0}}, "trials_in_r²SCAN": [{"kick_eV": 15.79, "outcome": "the Hf turned back", "after_fs": 291, "steps_calculated": 108, "highest_rise_of_the_group's_centre_Å": 3.38, "drift_of_the_total_energy_%_of_the_kick": 3.4}, {"kick_eV": 18.58, "outcome": "HfCl₂O comes clear, but would fall back", "after_fs": 403, "steps_calculated": 175, "highest_rise_of_the_group's_centre_Å": 5.23, "binding_that_remains_eV": 0.08, "spare_eV": -0.02, "drift_of_the_total_energy_%_of_the_kick": 4.8}, {"kick_eV": 19.6, "outcome": "HfCl₂O leaves", "after_fs": 381, "steps_calculated": 172, "highest_rise_of_the_group's_centre_Å": 5.79, "binding_that_remains_eV": 0.02, "spare_eV": 0.5, "drift_of_the_total_energy_%_of_the_kick": 3.9}, {"kick_eV": 23.25, "outcome": "HfCl₂O leaves", "after_fs": 235, "steps_calculated": 117, "highest_rise_of_the_group's_centre_Å": 5.28, "kinetic_energy_along_the_normal_eV": 2.81, "binding_that_remains_eV": 0.22, "spare_eV": 2.38, "drift_of_the_total_energy_%_of_the_kick": 1.8}, {"kick_eV": 26.03, "outcome": "HfCl₂O leaves", "after_fs": 202, "steps_calculated": 106, "highest_rise_of_the_group's_centre_Å": 5.19, "kinetic_energy_along_the_normal_eV": 4.2, "binding_that_remains_eV": 0.21, "spare_eV": 3.8, "drift_of_the_total_energy_%_of_the_kick": 1.4}, {"kick_eV": 30.3, "outcome": "HfCl₂ leaves", "after_fs": 164, "steps_calculated": 77, "highest_rise_of_the_group's_centre_Å": 5.27, "kinetic_energy_along_the_normal_eV": 6.94, "binding_that_remains_eV": 0.79, "spare_eV": 6.0, "gained_by_changes_of_spin_state_eV": 0.21, "drift_of_the_total_energy_%_of_the_kick": 0.7}], "the_slowest_flight_that_left": {"about": "In r²SCAN, after the kick of 19.6 eV. The rise, the kinetic energy and the pull are along the normal, for the centre of mass of the kicked atoms with any ligands that hung on them, less any that have broken away. Their moment is that within the PAW spheres, which hold only part of it.", "columns": ["fs", "rise_Å", "kinetic_energy_eV", "the_cell's_potential_energy_eV", "pull_back_eV_per_Å", "moment_μB"], "rows": [[13.9, 0.57, 17.57, 1.88, 5.79, 0.0], [25.55, 1.02, 14.67, 4.14, 6.95, 0.0], [41.04, 1.54, 11.09, 6.6, 6.54, 0.0], [57.25, 2.02, 8.05, 8.62, 6.42, 0.0], [77.99, 2.51, 4.74, 11.1, 7.05, 0.0], [108.08, 3.0, 2.5, 12.74, -7.42, 0.0], [150.36, 3.51, 0.86, 13.23, -7.7, 0.0], [199.95, 4.02, 1.47, 12.83, 0.0], [243.04, 4.51, 1.44, 12.93, 1.29, 0.0], [290.26, 5.0, 0.94, 14.83, 3.32, 0.0], [348.41, 5.51, 1.02, 14.97, -10.23, 0.0]], "hardest_pull_eV_per_Å": 7.3, "at_a_rise_of_Å": 2.7, "as_HfCl₂O_comes_clear": {"angle_from_the_normal_deg": 44, "kinetic_energy_of_its_sideways_motion_eV": 0.73, "kinetic_energy_of_its_rotation_and_vibration_eV": 2.96, "kinetic_energy_of_the_slab_eV": 2.39, "largest_move_of_an_atom_of_the_slab_Å": 1.05}}, "tests_of_the_method": {"The frozen removal energy in r²SCAN on a shifted 2×2 mesh": {"eV": 21.47, "difference_eV": 0.04, "difference_%": 0.2}}, "structure": {"about": "In Å, with atoms counted from 0.", "cell": [[11.87, 0.0, 0.0], [-4.945, 11.033, 0.0], [0.0, 0.0, 23.6]], "symbols": ["O", "O", "O", "O", "O", "O", "O", "O", "O", "Hf", "Hf", "Hf", "O", "O", "O", "Hf", "Hf", "Hf", "Hf", "Hf", "Hf", "O", "O", "O", "Hf", "Hf", "Hf", "O", "O", "O", "O", "O", "O", "O", "O", "O", "O", "O", "O", "O", "O", "O", "O", "O", "O", "Hf", "Hf", "Hf", "O", "O", "O", "Hf", "Hf", "Hf", "Hf", "Hf", "Hf", "O", "O", "O", "Hf", "Hf", "Hf", "O", "O", "O", "O", "O", "O", "O", "O", "O", "O", "O", "O", "O", "O", "O", "O", "O", "O", "Hf", "Hf", "Hf", "O", "O", "O", "Hf", "Hf", "Hf", "Hf", "Hf", "Hf", "O", "O", "O", "Hf", "Hf", "Hf", "O", "O", "O", "O", "O", "O", "O", "O", "Cl", "Cl"], "positions": [[-3.286, 10.529, 2.0], [2.319, 6.852, 2.0], [7.924, 3.174, 2.0], [4.985, 4.093, 2.448], [10.59, 0.416, 2.448], [-0.62, 7.771, 2.448], [4.385, 0.5, 2.553], [5.045, 7.855, 2.553], [-1.22, 4.177, 2.553], [-1.768, 9.662, 2.904], [3.837, 5.984, 2.904], [9.442, 2.306, 2.904], [2.559, 4.306, 2.949], [8.164, 0.628, 2.949], [-3.046, 7.983, 2.949], [3.79, 2.556, 3.16], [4.451, 9.911, 3.16], [-1.815, 6.234, 3.16], [0.645, 3.773, 3.445], [6.25, 0.095, 3.445], [6.91, 7.45, 3.445], [1.771, 1.988, 3.136], [2.431, 9.343, 3.136], [8.036, 5.665, 3.136], [0.579, 0.316, 3.425], [1.239, 7.671, 3.425], [6.844, 3.994, 3.425], [5.826, 2.098, 3.943], [6.486, 9.454, 3.943], [0.221, 5.776, 3.943], [0.09, 9.564, 4.154], [5.695, 5.886, 4.154], [-0.571, 2.208, 4.154], [-2.697, 10.416, 4.492], [2.908, 6.738, 4.492], [8.513, 3.06, 4.492], [3.739, 2.881, 5.124], [4.397, 10.252, 5.117], [-1.87, 6.584, 5.127], [1.032, 3.862, 5.487], [6.632, 0.174, 5.496], [7.3, 7.532, 5.494], [0.218, 0.264, 5.729], [0.891, 7.635, 5.729], [6.498, 3.948, 5.727], [5.488, 2.026, 6.022], [6.162, 9.375, 6.032], [-0.129, 5.713, 6.017], [4.225, 0.427, 6.246], [4.881, 7.779, 6.175], [-1.389, 4.113, 6.176], [0.354, 9.613, 6.307], [5.982, 5.92, 6.265], [-0.278, 2.246, 6.27], [-2.692, 10.883, 6.495], [2.947, 7.197, 6.455], [8.549, 3.554, 6.492], [-1.561, 9.035, 6.571], [4.037, 5.351, 6.559], [9.657, 1.674, 6.591], [2.762, 3.753, 6.725], [8.388, 0.097, 6.706], [-2.847, 7.456, 6.758], [1.77, 1.837, 7.018], [2.42, 9.184, 7.041], [8.037, 5.525, 7.038], [1.622, 5.611, 7.253], [7.229, 1.927, 7.254], [-3.977, 9.283, 7.268], [4.534, 2.917, 7.608], [5.112, 10.183, 7.597], [-1.09, 6.571, 7.619], [0.442, 10.055, 8.388], [6.014, 6.398, 8.27], [-0.223, 2.812, 8.249], [-2.35, 10.928, 8.607], [3.24, 7.269, 8.568], [8.823, 3.571, 8.598], [2.434, 3.702, 8.797], [8.029, -0.006, 8.801], [-3.198, 7.379, 8.843], [1.379, 1.795, 9.34], [2.193, 9.051, 9.171], [7.702, 5.472, 9.33], [0.143, 0.168, 9.25], [0.948, 7.492, 9.619], [6.507, 3.785, 9.633], [2.022, 5.682, 9.299], [7.6, 1.996, 9.301], [-3.577, 9.392, 9.431], [4.494, 3.254, 9.562], [5.139, 10.607, 9.546], [-1.098, 6.904, 9.573], [5.69, 1.436, 9.787], [6.37, 8.878, 9.847], [0.137, 5.16, 9.835], [-0.696, 10.888, 9.851], [5.122, 7.165, 9.859], [-1.189, 3.499, 9.832], [-1.524, 8.871, 9.982], [3.892, 5.311, 10.173], [9.475, 1.603, 10.163], [3.298, 1.759, 10.209], [3.94, 9.024, 10.251], [-2.313, 5.361, 10.279], [0.286, 2.579, 10.746], [6.621, 6.296, 10.752], [1.109, 9.977, 11.422], [-3.047, 10.582, 11.623]], "held_atoms": [0, 1, 2, 3, 4, 5, 6, 7, 8, 9, 10, 11, 12, 13, 14, 15, 16, 17, 18, 19, 20, 21, 22, 23, 24, 25, 26, 27, 28, 29, 30, 31, 32, 33, 34, 35], "kicked_atoms": [96, 107], "direction_of_the_kick": [0, 0, 1], "moves_of_over_0.2_Å_by_the_end_of_the_trial_at_19.6_eV": {"O 42": [0.0, -0.01, 0.2], "O 63": [0.1, 0.03, -0.37], "O 65": [0.03, 0.19, 0.13], "O 68": [-0.08, -0.29, 0.02], "O 72": [-0.08, -0.79, -0.02], "O 74": [0.03, -0.64, 0.17], "O 75": [-0.59, 0.0, -0.06], "O 78": [-0.21, -0.23, -0.06], "O 80": [0.52, 0.44, 0.69], "Hf 81": [-0.18, -0.28, 0.52], "O 84": [-0.03, -0.3, 1.01], "O 85": [0.09, -0.23, 0.29], "Hf 87": [-0.04, -0.21, -0.03], "Hf 89": [-0.31, -0.07, -0.12], "Hf 90": [-0.12, -0.36, -0.06], "Hf 91": [-0.12, -0.15, 0.07], "Hf 92": [0.07, -0.28, -0.04], "O 94": [-0.25, -0.24, -0.32], "O 95": [-0.13, -0.2, -0.45], "Hf 96": [-1.79, 1.0, 6.1], "Hf 97": [-0.19, -0.23, 0.06], "Hf 98": [-0.11, -0.29, -0.07], "O 99": [-0.53, 1.62, 5.11], "O 102": [-0.24, -0.11, 0.23], "O 104": [-0.06, -0.21, -0.08], "O 105": [-0.25, 0.04, 0.29], "O 106": [-0.17, -0.16, 0.07], "Cl 107": [-1.89, 3.4, 4.22], "Cl 108": [-0.93, 2.27, 2.7]}}, "run_times": ["r²SCAN relaxation in VASP (109 atoms): 492 s on 32 vCPUs (Intel Xeon).", "single point in VASP (r²SCAN), 9 runs (105 to 109 atoms): 131 to 1,593 s each on 32 vCPUs (AMD EPYC, Intel Xeon).", "single points of a free atom or molecule in VASP, in several spin states (r²SCAN), 6 runs (2 to 4 atoms): 202 to 314 s each on 16 vCPUs (AMD EPYC, Intel Xeon).", "a leg of a r²SCAN trajectory in VASP, 16 runs (109 atoms): 252 to 5,198 s each on 32 vCPUs (AMD EPYC, Intel Xeon).", "single points in VASP (r²SCAN, r²SCAN+rVV10, PBEsol, RPBE), 2 runs (107 to 109 atoms): 208 to 750 s each on 32 vCPUs (AMD EPYC, Intel Xeon).", "single points of a free atom or molecule in VASP, in several spin states (r²SCAN, r²SCAN+rVV10, PBEsol, RPBE) (2 atoms): 606 s on 16 vCPUs (AMD EPYC).", "r²SCAN single point in VASP, with Bader's charges by critic2 (109 atoms): 125 s on 32 vCPUs (AMD EPYC).", "single points in VASP (r²SCAN, HSE06), 2 runs (107 to 109 atoms): 933 to 2,549 s each on 32 vCPUs (AMD EPYC).", "single points of a free atom or molecule in VASP, in several spin states (r²SCAN, HSE06) (2 atoms): 295 s on 16 vCPUs (Intel Xeon)."]}